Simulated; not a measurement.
{"formula": "Cs2CuCl4", "space_group": "Pnma", "property": "the elastic constants, and the bulk, shear and Young's moduli", "method": {"name": "small strains, starting from the crystal as relaxed in LAK", "program": "VASP 6.6.1", "run_in": "LAK", "as_run": ["VASP strained the relaxed crystal, in LAK."], "in_general": "The cell is strained slightly along each independent direction, its atoms are relaxed, and the elastic constants are read from the stresses, in the ground state's own method and magnetic order. The moduli are Hill's means for a dense polycrystal at 0 K. They say how a perfect crystal gives at first, and nothing of when it yields or breaks. Our DFT code, VASP or ABINIT gives the forces and stresses, and our own scripts fit the constants to them. Outside our DFT code they also relax the atoms, and they correct VASP's stress for its cutoff."}, "notes": ["VASP strained the relaxed crystal, in LAK."], "caution": "Some of these results are doubtful; see the notes after them.", "structure": {"cell": {"a": 9.766, "b": 7.543, "c": 12.383}, "sites": [["Cs", "4c", 0.0066, 0.25, 0.1717], ["Cs", "4c", 0.1333, 0.25, 0.6037], ["Cu", "4c", 0.2305, 0.25, 0.9187], ["Cl", "4c", 0.0024, 0.25, 0.8789], ["Cl", "4c", 0.3466, 0.25, 0.0776], ["Cl", "8d", 0.2045, 0.0168, 0.3558]], "relaxed_in": "LAK", "starting_structure": "a measured one from the Crystallography Open Database"}, "values": {"bulk_modulus_in_GPa": null, "shear_modulus_in_GPa": null, "Young's_modulus_in_GPa": null}, "notes_on_the_results": {"notes": ["Stiffness: no reliable result. A strained cell lies 0.2 meV per atom lower than it would if its stress were linear in the strain, so the stresses give no reliable elastic constants. That can happen where a strain lets an open shell's orbitals or spins settle into another state, or where the crystal is near an instability.", "A linear fit to the stresses all the same gives, in GPa, C₁₁ = 31.0, C₁₂ = 7.0, C₁₃ = 16.2, C₂₂ = 31.0, C₂₃ = 13.4, C₃₃ = 30.6, C₄₄ = 2.1, C₅₅ = 8.2, C₆₆ = 4.0 (atoms relaxed under strains of about 1%, x along a and y in the plane of a and b). Hill's mean of those gives a bulk modulus of 18.3 GPa and a shear modulus of 5.6 GPa. These numbers may be far off, and don't count as results."]}, "run_times": {"this_calculation": ["The learned potential PET-OMat, finite-difference Hessian to precondition DFT's relaxation, 7 runs (28 atoms): 12 to 15 s each on 4 vCPUs (AMD EPYC), summing to 98 s.", "VASP, LAK relaxation in a fixed cell for the elastic constants, 7 runs (28 atoms, 24 k-points, spin-polarised): from 45 min (6 steps) to 1.7 h (15 steps) on 32 vCPUs, summing to 9.1 h.", "Together these used 292 vCPU-hours."]}}